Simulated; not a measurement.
{"film": "amorphous In–Ga–Zn oxide (In:Ga:Zn = 2:1:2)", "defect": "an added H₂ molecule", "series": "H₂ molecules in amorphous In–Ga–Zn oxide (In:Ga:Zn = 2:1:2), from site to site", "method": "Plane-wave PAW DFT in our DFT code, at the one k-point (¼, ¼, ¼) and at the film's own fixed lattice. r²SCAN found the structures, with the middle of a smooth cutoff at 330 eV in the searches and then at 540 eV. HSE06, DD-PBE0 and HISS are single points at those structures, at 510 eV. DD-PBE0 has 1/ε∞ = 0.265 of exact exchange, by the film's calculated ε∞, and HISS is a double range-separated hybrid. An even number of electrons was relaxed without spin, and then tested for a lower magnetic state in r²SCAN, but in the hybrids only at saddles with a narrow gap. \"HSE06, relaxed\" is no single point, but has each structure converged again in HSE06. At each charge DFT relaxed starting structures about the site, and for a full shell that stayed there a learned potential proposed more. The lowest form at the site was taken, which needn't be the lowest in the cell. Where hops were searched, it then settled, step by step, into any lower minimum that it reaches with its electrons kept, either over less than 0.2 eV or, if that minimum is no hop away, by a way no higher than its lowest hop. Values are for the settled form unless they say otherwise. Only intact H₂ was searched, and a split pair may lie lower. Its turning is treated as a harmonic vibration, which is crude in a wide void. A formation energy has the Fermi level at the conduction edge, counts O from ½O₂ and H from ½H₂ at rest, and has Kumagai and Oba's correction for a charge's images. A level (q/q′) is the Fermi level at which those charges tie. Levels are counted from the same method's conduction edge in the perfect cell, with its atoms at rest, so a negative one is in the gap and a positive one in the band. That edge is at Γ, from a 2×2×2 mesh. Electrons that spread over more than a quarter of the atoms are the band's, and give no value. Atoms' shares and charges, lengths and harmonic wavenumbers are r²SCAN's. A free energy adds the ideal gas and three modes for each atom that comes or goes, and no other change in the film's vibrations or edges. To see whether the glass itself had relaxed, each full shell's form was undone, with any missing O put back in the best of up to 25 holes. A form one hop away wasn't, and may include such a gain. It's the end of one of the lowest few hops, and others may end lower. In, Ga and Zn count as bonded to O within 2.65, 2.35 and 2.5 Å, and to H within 2.45, 2.2 and 2.25. A bond to O is broken or made if it passes that by 0.15 Å on both sides. Coordinates are in Å from the O, the vacant site, the H or the middle of two H.", "film's_making": "The film is modelled by 7 cubic, periodic and stoichiometric cells of 161 atoms, with no surface and no hydrogen of their own. A learned potential cooled each from a melt, at 10 K/ps from 1,900 to 700 K, at no pressure. 1 more of this film's cells was dropped for beginning to crystallise. r²SCAN relaxed the cells to zero pressure, though a cube keeps a shear stress of about 1 GPa, and aged them: it put a vacancy (neutral, and +2) or a proton at each O, or a hydride beside each metal atom, relaxed, undid that and relaxed again, and kept any form that was over 0.04 eV lower with no O–O or metal–metal bond. A wider search can still find lower ones. A sputtered or ALD film isn't made so, and its structure may differ.", "known_errors": "At 34 sites r²SCAN's search was repeated with twice the effort and another seed. Of their 60 forms, 49 kept their energy within 0.05 eV. Seven came out lower, by up to 0.4 eV (about 30% of r²SCAN's gap), and four higher, by up to 0.75. Forms in five compositions were relaxed again in cells eight times as large, in r²SCAN at the lower cutoff and with no new search. Some bare vacancies then gave their electrons to the band, and fell by 0.4 to 1.5 eV (30% of r²SCAN's gap or more), so the small cell can hold forms that a film wouldn't. They were all three neutral ones whose filled level lay within 0.3 eV of the conduction edge, three of 13 from there to 0.7, and seven of nine at +1 within 0.6, but none of 13 deeper forms. With electrons kept at the defect, 39 levels moved by 0.05 eV (root mean square; 4% of that gap), and 81 formation energies by 0.06, but 20 others, in which more than five atoms move over 0.5 Å, by 0.18 (15%). At the same structures, 16 r²SCAN levels differed in VASP by 0.04 eV, and 40 formation energies by 0.07 (root mean squares; 3 and 5% of the gap). From each method's conduction edge, 29 levels lay on average 0.57 eV higher in r²SCAN than in the RPA with G₀W₀'s edge, and 0.40 higher in HSE06 (19 and 14% of G₀W₀'s gap). DD-PBE0's and HISS's differed from the RPA's by 2 and 5% of it (root mean squares), though their gaps are 17% wider.", "lab_check": "We found no measured energy of H₂ in such a film, so that is unchecked. In crystalline ZnO, r²SCAN's harmonic H–H stretch was 1.4% under the one that measured lines imply.", "cell": {"atoms": "In28 Ga14 Zn28 O91", "side_Å": 12.74, "film's_density_g/cm³": 6.03}, "site": "cell 1, site 118, an O that was chosen beside its cell's widest void", "cell's_gap_eV": {"r²SCAN": 1.28, "HSE06": 2.4, "DD-PBE0": 3.24, "HISS": 3.3, "HSE06, relaxed": 2.45}, "charges": [{"charge": "0", "starting_structures": "33, of which 2 went to another place or bonding", "hydrogen_is": "H₂", "hydrogen": [{"nearest_O_Å": 2.289, "other_H_Å": 0.751, "Bader_charge_e": -0.02}, {"nearest_O_Å": 2.301, "other_H_Å": 0.751, "Bader_charge_e": 0.0}], "from_the_chosen_site_Å": 2.22, "film's_change": {"furthest_move": "O by 0.31 Å"}, "atoms_within_3.5_Å_xyz": "H -0.26 0.27 0.06; H 0.26 -0.27 -0.06; Zn 1.65 0.71 1.42; O 0.47 -0.26 -2.46; O -2.32 0.08 1.02; O 1.60 -2.13 0.13; Ga -1.24 -0.41 2.44; O 0.56 -0.10 2.74; O 2.55 1.36 -0.15; In 1.80 1.29 -2.01; In -1.39 -1.26 -2.60; O -1.79 2.59 -0.69; O -1.47 -2.28 1.74; O 0.72 2.54 1.87; Zn -0.11 3.29 0.16; Ga -2.98 1.46 0.05; Zn -2.82 -1.77 0.46; In 1.58 -2.16 -2.10; O 0.51 2.89 -1.78", "H's_wavenumbers_cm⁻¹": [4228, 623, 588, 504, 359, 188], "formation_energy_eV": {"r²SCAN": 0.27, "HSE06": 0.36, "DD-PBE0": 0.34, "HISS": 0.26, "HSE06, relaxed": 0.36}, "to_add_for_a_free_energy_eV": {"for its H, against 0.05 bar of H₂": {"100 °C": 0.6, "250 °C": 0.81, "400 °C": 1.01}}}], "note_on_the_runs": "A run of rough relaxations has up to four, with the time of all and the steps of the longest.", "run_times": ["rough r²SCAN relaxations of a search, in our DFT code, 10 runs (161 to 163 atoms): 54 to 465 s each on 8 vCPUs (AMD EPYC).", "relaxations with a learned potential, and not DFT (163 atoms): 8 s on one shared H100.", "r²SCAN relaxation and single point, in our DFT code (163 atoms): 170 s on 8 vCPUs (AMD EPYC).", "single points in HSE06, DD-PBE0, HISS, with the search for lower states, in our DFT code, 2 runs (161 to 163 atoms): 36 to 44 s each on one H200.", "HSE06 relaxation and single point, in our DFT code, 2 runs (161 to 163 atoms): 21 to 26 s each on one H200.", "r²SCAN force constants by finite differences, in our DFT code (163 atoms): 253 s on 8 vCPUs (AMD EPYC).", "the molecule H₂ in each method, in our DFT code (2 atoms): 104 s on one H200.", "rough r²SCAN relaxations of a search, in our DFT code (161 atoms): 8 s on one H200.", "r²SCAN relaxation and single point, in our DFT code (161 atoms): 17 s on one H200.", "single points in r²SCAN, HSE06, DD-PBE0, HISS, with the search for lower states, in our DFT code (161 atoms): 134 s on one H200.", "single points in HSE06, with the search for lower states, in our DFT code (161 atoms): 34 s on one H200."]}